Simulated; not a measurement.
{"formula": "CrFeRu2", "space_group": "Amm2", "property": "magnetocrystalline anisotropy and orbital moments", "method": {"name": "r²SCAN with spin–orbit coupling, in the projected form, by second variation, summed by tetrahedra, without the spins' canting", "program": "dft", "known_error": "On 20 ferromagnetic metals in our tests, given their measured structures and orders, it had the measured easy direction for 16 and the anisotropy constant within a factor of two for 10, but another order can reverse its sign. r²SCAN has no unique form for spins that can tilt. On 60 random magnets with small cells, in the DFT code but with smearing, older PAW data and coarser k-meshes, the spin–orbit part in its multicollinear form, which we trust less, differed from the projected form's by a median of 21%, and had the other sign for 6."}, "notes": ["In the calculated order, spins are opposed in all of the Cr–Fe pairs at 2.38 Å and in all of the Cr–Cr pairs at 2.65 Å. The real crystal's pattern can be another.", "The anisotropy is for 0 K, and includes the dipolar energy. We haven't tested the orbital moments against measurements.", "An element's sites are numbered as they come in the structure.", "The remaining notes are on the crystal's structure and ground state.", "r²SCAN puts the magnetic metals Cr, Fe and Co too low in energy beside many of their compounds, so one that has been made can seem unstable, most of all where that element is among its competing phases.", "r²SCAN can give a metal moments that are too large, or that the real one lacks, and can choose the wrong order."], "caution": "The crystal's structure or ground state is in some doubt; see the notes after the results.", "structure": {"cell": {"a": 4.035, "b": 2.648, "c": 9.687}, "sites": [["Cr", "2a", 0, 0, 0], ["Fe", "2b", 0.5, 0, 0.1297], ["Ru", "2a", 0, 0, 0.7432], ["Ru", "2b", 0.5, 0, 0.3894]], "relaxed_in": "r²SCAN", "starting_structure": "a calculated one from the Alexandria database"}, "values": {"anisotropy_constant_MJ_per_m3": 1.61, "anisotropy_energy_meV_per_magnetic_atom": 0.26, "easy_axis": "[0 1 −0.13]", "hard_axis": "[0 1 0.56]", "direction_is_clear_of_the_k_point_error": true, "orbital_moments_μB": {"spins along [0 1 −0.13]": {"Cr": 0.006, "Fe": 0.065, "Ru1": 0.016, "Ru2": 0.012}, "spins along a": {"Cr": -0.001, "Fe": 0.064, "Ru1": 0.014, "Ru2": 0.013}}}, "ground_state": {"method": "r²SCAN", "program": "dft", "energy_above_hull_meV_per_atom": 166, "magnetic_order": "antiferromagnetic"}, "notes_on_the_results": {"notes": ["Spin–orbit coupling is added to the collinear state by second variation. In r²SCAN the spin moments within atomic spheres are Cr ±2.26, Fe ±2.72, Ru1 ±0.27, Ru2 ±0.08 μB. The magnetic atoms are taken to be those of Cr and Fe.", "The easiest direction is [0 1 −0.13]. Spins along a cost 0.260 meV per magnetic atom more, and along [0 1 0.56], the hardest, 0.381. The barrier between the first two is K = 1.61 MJ/m³, to within about 0.05 from the k-points and how they are summed. The order has less symmetry than the crystal, and this is for the domain whose spins are reversed by the shortest step along [0 1 −1] and kept by that along [011].", "In meV per magnetic atom, the energy along a less that along [0 1 −0.13] is made of +0.245 from spin–orbit coupling in second variation with smearing, +0.010 from removing the smearing and +0.005 from the dipolar fields between the atoms (without a sample's shape). Half the change in each element's spin–orbit energy is Cr −0.013, Fe +0.064, Ru +0.189. That splits what two elements cause together equally between them, and would add up to the first part if second order were exact.", "Orbital moments are means over a site's atoms, projected on orthogonalised (Löwdin) atomic orbitals, in second variation, and positive where parallel to the atom's spin.", "The dipolar part is summed over the spin density of the run without spin–orbit coupling. It leaves out each atom's field on itself, taking an atom to be all the points that lie nearest to it. With touching spheres as the atoms, it would be +0.007 meV per magnetic atom, in place of +0.005.", "In its projected form, r²SCAN sees the spin density only along the direction that is being tested, so a tilt of the spins away from that direction has no exchange field. Symmetry lets the spins cant when they lie along some of these directions. The projected form leaves out the energy of that canting, which can exceed the whole anisotropy, and reverse its sign.", "The finest k-mesh has 2,800 points. The directions' energies are summed on it by tetrahedra, which have no smearing but converge more slowly with the k-mesh. The density, the spin and orbital moments and the elements' shares have a Gaussian smearing of 0.1 eV. The PAW data and the cutoff, of 561 eV, are the defaults of the DFT code.", "The remaining notes are on the crystal's structure and ground state.", "Another structure of this formula, one built by analogy in space group Fm-3m, lies 57 meV per atom below the crystal.", "In its magnetic order, a distortion strains the crystal by up to 0.7% and shifts atoms by up to 0.02 Å, which is averaged out in the structure that is given."]}, "run_times": {"this_property": ["r²SCAN single point (8 atoms, 350 k-points, spin-polarised): 44 s on 4 vCPUs (Intel Xeon).", "NumPy and SciPy, dipolar sum over the spin density: 3 s on 4 vCPUs (Intel Xeon).", "r²SCAN single point with force-theorem magnetic anisotropy, continued from the converged state (8 atoms, 350 k-points, 2,800-point k-mesh for the non-self-consistent bands, spin-polarised): 21 min on 4 vCPUs (Intel Xeon).", "Together these used 87 vCPU-minutes."]}}